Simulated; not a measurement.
{"formula": "Sc5Zn4Al", "space_group": "P4/mmm", "property": "relaxed structure and formation energy", "method": {"name": "r²SCAN", "program": "dft", "known_error": "On alloys and other crystals with few anions or none in our tests, it missed measured formation enthalpies by 0.05 eV per atom and volumes by 1.5% on average. Its competing phases and elements may have used any of our builds. Put on one zero, their energies agreed within 0.13 meV per atom in nine of ten, but about one magnetic run in fifty ended in another state."}, "notes": ["A learned potential took the relaxation's first steps, and DFT finished it. No distortion of lower symmetry was looked for, except any that an order of spins or orbitals brings, so the crystal may be unstable against one.", "The hull is built from a list of measured and predicted phases of these elements, in the same method. Most of those were relaxed by a learned potential and then loosely by DFT, which in a few left the potential's cell as it was.", "In our tests the cohesive energies of 22 transition metals missed by 0.4 eV per atom on average, and a compound carries its elements' errors in proportion.", "The states at the Fermi level are averaged over about 0.1 eV.", "A label such as Sc1 counts that element's sites, in the structure's order.", "The formation energy is relative to hcp Sc (ferromagnetic in r²SCAN, unlike the real metal; the moments lower that metal by about 40 meV per Sc atom), hcp Zn and fcc Al.", "Our list of phases has no other structure of this formula, so none was compared."], "structure": {"cell": {"a": 3.333, "c": 16.769}, "sites": [["Sc", "1a", 0, 0, 0], ["Sc", "2g", 0, 0, 0.1985], ["Sc", "2g", 0, 0, 0.3954], ["Zn", "2h", 0.5, 0.5, 0.0997], ["Zn", "2h", 0.5, 0.5, 0.2973], ["Al", "1d", 0.5, 0.5, 0.5]], "relaxed_in": "r²SCAN", "before_relaxation": {"source": "a calculated one from the Alexandria database", "space_group": "P4/mmm", "cell": {"a": 3.353, "c": 16.823}, "sites": [["Sc", "1a", 0, 0, 0], ["Sc", "2g", 0, 0, 0.1994], ["Sc", "2g", 0, 0, 0.3962], ["Zn", "2h", 0.5, 0.5, 0.0999], ["Zn", "2h", 0.5, 0.5, 0.2979], ["Al", "1d", 0.5, 0.5, 0.5]]}}, "values": {"formation_energy_eV_per_atom": -0.424, "energy_above_hull_meV_per_atom": 0, "cohesive_energy_eV_per_atom": 3.39, "band_gap_eV": 0.0, "states_at_fermi_level_per_eV_per_atom": 0.67, "unenhanced_sommerfeld_coefficient_mJ_per_K2_per_mol_of_atoms": 1.58, "density_g_per_cm3": 4.58, "volume_Å3_per_atom": 18.63, "magnetic_order": "none", "dimensions_of_bonding": 3, "is_polar": false, "nearest_neighbours_Å": {"Sc–Zn": 2.87, "Sc–Al": 2.94}, "neighbours": {"Sc1": "8 Zn at 2.89 Å and 6 Sc at 3.33 Å", "Sc2": "8 Zn at 2.88 Å and 6 Sc (1 at 3.30 and 5 at 3.33 Å)", "Sc3": "4 Zn at 2.87 Å, 4 Al at 2.94 Å and 6 Sc (1 at 3.30, 4 at 3.33 and 1 at 3.51 Å)", "Zn1": "8 Sc (4 at 2.88 and 4 at 2.89 Å) and 6 Zn (1 at 3.32, 4 at 3.33 and 1 at 3.34 Å)", "Zn2": "8 Sc (4 at 2.87 and 4 at 2.88 Å) and 5 Zn (1 at 3.32 and 4 at 3.33 Å)", "Al": "8 Sc at 2.94 Å"}, "shortest_distances_of_other_pairs_Å": {"Al–Al": 3.33, "Zn–Al": 3.4}, "lowest_mixture_of_other_formulas": [{"formula": "Sc6Zn5Al", "space_group": "Cmmm", "share_of_atoms": 0.6, "formation_energy_eV_per_atom": -0.42, "structure_is_from": "Alexandria"}, {"formula": "Sc4Zn3Al", "space_group": "R-3m", "share_of_atoms": 0.4, "formation_energy_eV_per_atom": -0.428, "structure_is_from": "Alexandria"}], "energy_above_that_mixture_meV_per_atom": -1}, "notes_on_the_results": {"notes": ["The relaxed crystal is itself among the listed phases, one from Alexandria.", "No lower state came from starting with parallel or opposed spins."]}, "run_times": {"relaxation_and_ground_state": ["The learned potential PET-MAD, first guess at the structure, which DFT may not use (10 atoms): 12 s on 4 vCPUs (AMD EPYC).", "r²SCAN single point, 7 runs (10 atoms): from 11 s (50 k-points, spin-polarised) to 19 s (288 k-points, spin-polarised, light settings) on 4 vCPUs (AMD EPYC), summing to 1.8 min.", "r²SCAN single point, 4 runs (20 atoms, 144 k-points, spin-polarised, light settings): 13 to 19 s each on 16 vCPUs (AMD EPYC), summing to 68 s.", "r²SCAN relaxation (10 atoms, 256 k-points, 5 steps): 9 s on 16 vCPUs (AMD EPYC).", "r²SCAN single point with band energies (10 atoms, 288 k-points, bands at 141 k-points): 11 s on 16 vCPUs (AMD EPYC).", "Together these used 31 vCPU-minutes."]}}